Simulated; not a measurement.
{"material": "amorphous B₇₀Al₃₀ oxynitride with 32% N", "nominal_atomic_percent": {"Al": 13.08, "B": 30.53, "N": 18.05, "O": 38.35}, "how_its_cells_were_made": "The learned potential PET-MAD-S 1.6 cooled 6 melts of about 102 atoms (starting temperature 3200 to 3700 K) at 89 to 100 K/ps, with its pressure corrected to DFT's, to 45% of their starting temperature, and then to 300 K in a few ps. VASP, in r²SCAN+rVV10 without spin, then relaxed each glass's atoms and volume at 0 K. Springs kept the hot anions from pairing. So fast a quench leaves more disorder than a real glass has, and the composition may really crystallise or unmix.", "caution": "Some of these results are doubtful; see the notes after them.", "cell": "Number 1 of 6. One cell's values scatter about the glass's.", "atoms_in_the_cell": {"Al": 13, "B": 31, "N": 18, "O": 39}, "structure": {"method": "A learned potential's quench, last relaxed in r²SCAN+rVV10 by our DFT code.", "cubic_cell_side_angstrom": 10.239, "positions_angstrom": {"Al": [[9.0, 7.98, 2.32], [9.1, 7.36, 8.5], [3.65, 8.85, 7.46], [4.13, 7.9, 4.48], [9.6, 7.49, 5.25], [5.14, 4.47, 9.14], [4.99, 3.17, 3.26], [6.21, 8.68, 9.35], [5.67, 8.56, 1.97], [8.62, 4.91, 2.65], [6.66, 7.89, 6.77], [2.97, 3.99, 7.08], [0.57, 5.86, 1.06]], "B": [[7.32, 2.23, 2.26], [5.69, 5.85, 2.91], [3.19, 1.11, 8.48], [2.22, 2.76, 2.58], [2.03, 1.85, 6.6], [7.16, 8.56, 4.47], [0.01, 9.28, 0.13], [0.3, 5.33, 7.16], [3.69, 9.79, 0.18], [6.53, 6.33, 0.73], [9.9, 1.29, 9.83], [0.92, 3.06, 4.75], [8.84, 2.18, 4.02], [7.78, 5.78, 5.4], [2.19, 5.28, 8.83], [7.5, 1.02, 9.56], [7.77, 0.09, 3.11], [1.41, 7.53, 3.17], [1.67, 0.86, 0.94], [5.11, 2.75, 5.77], [1.12, 7.73, 7.01], [8.74, 10.15, 5.37], [2.84, 10.17, 5.15], [3.35, 10.12, 2.7], [0.62, 10.08, 6.19], [4.58, 5.13, 5.05], [7.54, 5.35, 7.86], [6.0, 2.62, 0.4], [0.33, 3.0, 1.07], [6.79, 3.05, 7.2], [9.14, 3.32, 6.15]], "N": [[5.36, 4.85, 3.81], [9.77, 2.82, 4.97], [7.23, 6.05, 6.61], [8.23, 3.0, 3.0], [8.2, 8.79, 5.45], [7.37, 8.89, 3.05], [3.75, 9.3, 5.7], [3.48, 10.15, 8.99], [1.79, 0.56, 6.07], [2.81, 2.17, 7.76], [1.39, 2.15, 1.56], [0.7, 0.37, 10.21], [1.55, 4.97, 7.62], [10.21, 6.76, 6.98], [2.89, 0.07, 1.29], [4.36, 3.98, 5.91], [8.58, 5.88, 4.35], [8.47, 0.73, 4.19]], "O": [[1.55, 3.38, 3.62], [9.6, 0.37, 6.34], [1.62, 5.56, 9.99], [2.62, 0.33, 3.79], [3.53, 2.82, 2.47], [6.1, 2.79, 1.81], [0.03, 7.87, 3.62], [2.41, 7.75, 3.98], [7.32, 0.87, 2.09], [8.8, 0.77, 9.19], [4.14, 6.35, 5.39], [4.76, 8.94, 0.4], [1.73, 3.01, 5.9], [10.23, 4.24, 1.64], [7.21, 2.28, 10.09], [5.39, 2.13, 4.61], [6.68, 4.18, 8.06], [1.49, 6.99, 1.95], [7.64, 8.26, 8.23], [9.57, 4.4, 6.84], [5.7, 2.27, 6.99], [9.55, 9.21, 1.29], [6.77, 5.6, 1.96], [4.92, 2.98, 9.98], [5.11, 7.07, 2.81], [2.24, 7.8, 7.69], [3.58, 4.91, 8.62], [5.25, 8.19, 7.88], [4.51, 9.44, 2.98], [6.8, 7.68, 0.66], [10.21, 8.25, 9.47], [8.34, 5.78, 8.83], [6.52, 0.14, 9.49], [9.14, 6.36, 1.63], [5.84, 5.75, 10.0], [7.91, 2.8, 6.49], [0.67, 8.68, 6.04], [6.03, 8.08, 5.04], [9.88, 2.61, 10.2]]}}, "density": {"method": "The volume that VASP's r²SCAN+rVV10 gave after the learned potential's quench.", "known_error": "It was 4% from the measured density (root mean square) in 45 oxide glasses and dense films.", "g_per_cm3": 2.42}, "thermal_conductivity": {"method": "Calculated by the harmonic theory of Allen and Feldman, in r²SCAN+rVV10 without spin, by our plane-wave PAW DFT code. That relaxed the cell's atoms again at its volume, to 0.003 eV/Å, and found its force constants by perturbation theory, at 500 eV and Γ. They were interpolated to 4×4×4 wavevectors, with the long-ranged forces of the Born charges. A mode's diffusivity sums its couplings to the others by the heat flux, and we gave that sum's delta function a Gaussian's standard deviation of 2 meV, which is four spacings of the lower half of the modes. The modes have Bose–Einstein statistics, and the structure is frozen at every temperature. Anharmonicity, the long free paths of sound waves, any electrons' heat and a film's interfaces are left out.", "known_error": "It usually reads low, and it failed its check on films. For about 55 bulk oxide glasses at room temperature, it gave a median 0.8 of the measured value, and 0.65 to 1.1 for eight in ten. About a quarter of those were measured as diffusivities, which we multiplied by our own heat capacities. For 19 oxide and nitride films the median was 0.8 too, but that range was 0.5 to 1.6, and it predicted the changes between one laboratory's films no better than assuming none. In–Zn and In–Ga–Zn oxides read 0.45 to 0.75, and no oxide of Hf or Zr could be checked. Other temperatures are nearly unchecked, and the cold values can be much lower still, as Si₃N₄'s was at 100 K.", "at_300_k_w_per_m_k": 0.923, "along_x_y_and_z_at_300_k_w_per_m_k": [0.982, 0.814, 0.974], "by_temperature_w_per_m_k": {"100 K": 0.395, "150 K": 0.582, "200 K": 0.725, "250 K": 0.836, "300 K": 0.923, "400 K": 1.05, "500 K": 1.13, "600 K": 1.19}}, "dielectric_response": {"method": "Perturbation theory in r²SCAN+rVV10 by our DFT code, on a shifted 2×2×2 mesh, with the ions' part from the harmonic modes at Γ. One soft mode can dominate that part in a cell.", "known_error": "These weren't themselves checked against measurements. In 356 oxide cells both constants were a median 2% above those of a method in VASP, whose static constant erred by about 25% against measured oxides. That one was 1.6 to 1.8 times too high for five of nine films with much La or Zr, and only 0.4 to 0.6 of the four highest measured constants, those of Nb₂O₅, SrTa₂O₆, LaLuO₃ and a bismuth borate.", "electronic_dielectric_constant": 2.86, "static_dielectric_constant": 5.74, "mean_born_charges_e": {"Al": 2.88, "B": 2.09, "N": -1.95, "O": -1.72}}, "notes_on_the_results": {"caution": ["In this cell, as last relaxed in r²SCAN+rVV10 by our DFT code, boron has only two neighbours within 2 Å at 2 of 31 sites. The learned potential's fast quench often leaves such atoms, which a real glass needn't have. In r²SCAN+rVV10, cells with them typically have a harmonic mode at 1,800 to 2,100 cm⁻¹, which cells without them lack."]}, "run_times": ["r²SCAN+rVV10 relaxation, perturbation theory with a field and Allen–Feldman sums in our DFT code (101 atoms): 294 s on 16 vCPUs (AMD EPYC)."]}